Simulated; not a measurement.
{"formula": "ScBe3As3", "space_group": "R-3", "property": "refractive index and optical absorption", "method": {"name": "r²SCAN by independent particles, moved to HSE06's gap, without excitons, local fields, phonons or spin–orbit coupling", "program": "dft", "known_error": "In our tests on 54 crystals with direct gaps over 1.2 eV, it missed the refractive index measured below the gap by 3% on average, while Abbe numbers were about a quarter too high, and absorption near the edge was often only half the measured."}, "caution": "Some of these results are doubtful; see the notes after them.", "structure": {"cell": {"a": 6.52, "c": 18.899}, "sites": [["Sc", "6c", 0, 0, 0.1662], ["Be", "18f", -0.0005, 0.3295, 0.9571], ["As", "18f", 0.0016, 0.3319, 0.4133]], "relaxed_in": "r²SCAN", "starting_structure": "a calculated one from the Alexandria database"}, "values": {"refractive_index_at_long_wavelengths": 3.57, "electronic_permittivity": 12.8, "refractive_index_at_589_nm": 4.52, "refractive_index_at_589_nm_by_polarisation": {"across c": 4.35, "along c": 4.85}, "birefringence_at_long_wavelengths": 0.394, "birefringence_at_589_nm": 0.499, "abbe_number": null, "onset_of_direct_absorption_at_1_per_μm_eV": 1.22, "onset_above_band_gap_eV": 0.72, "onset_of_direct_absorption_at_10_per_μm_eV": 1.81, "direct_absorption_at_589_nm_per_μm": 19, "efficiency_of_an_ideal_solar_cell_0.5_μm_thick_by_direct_absorption_percent": 8.3}, "ground_state": {"method": "r²SCAN", "program": "dft", "energy_above_hull_meV_per_atom": 0, "magnetic_order": "none"}, "notes_on_the_results": {"notes": ["Every transition is moved up by 0.41 eV, which makes the least direct gap 1.18 eV, as in HSE06. The band gap in HSE06 is 0.50 eV, and without phonons nothing is absorbed between the two.", "The transition across r²SCAN's least direct gap, at Γ, is allowed: its Kane energy 2|p|²/m is 3.34 eV, as a mean over polarisations (1.1 across c and 7.9 along c). That is summed over the 3 transitions within about 0.03 eV of the lowest.", "Some polarisation reaches 1 per μm at 1.20 eV, and at 1.37 eV all of them do, a spread of 0.17 eV. By axis, it is first reached at 1.37 eV across c and 1.20 eV along c.", "Up to 8 eV, the mean ε₂, smoothed by 0.1 eV, has peaks of 15 at 2.5 eV, 12 at 3.5 eV and 14 at 6.7 eV.", "Light of 589 nm lies above the direct gap, so the index there is the real part of a complex one, which we haven't tested and which can change fast with the wavelength. The mean index doesn't rise from 656 nm to 486, where it is 4.33 and 3.96, so it has no Abbe number.", "Sunlight (AM1.5G) offers 66.7 mA/cm² above the band gap of 0.50 eV, of which a film 500 nm thick on a mirror, with no reflection at its front, absorbs 38.9 by direct transitions. With only the radiative loss of a perfect absorber with that gap, a film's efficiency would be 8.3%. With so indirect a gap a real film also absorbs with a phonon's help, as silicon does, and could be far more efficient.", "Spin–orbit coupling, which is left out, narrows the least direct gap by 0.12 eV, and may move the onsets by as much.", "The onsets share the error of HSE06's gap. In our tests on 27 semiconductors to which it gave under 1 eV, HSE06 missed the measured gap by 0.2 eV on average.", "The remaining notes are on the crystal's structure and ground state.", "In r²SCAN, a gap as narrow as this crystal's is often half the real one, or less."]}, "run_times": {"this_property": ["HSE06 single point (14 atoms, 4×4×4 k-mesh): 46 s on 16 vCPUs (Intel Xeon).", "r²SCAN single point with independent-particle optics (14 atoms, 196 k-points, 120 bands, k·p interpolation between the k-points): 71 s on 4 vCPUs (Intel Xeon 6975P-C).", "r²SCAN single point with independent-particle optics (14 atoms, 196 k-points, 1 k-point for the optics, 30 empty bands): 22 s on 4 vCPUs (Intel Xeon 6975P-C).", "Together these used 18 vCPU-minutes."]}}